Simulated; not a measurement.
{"formula": "TaV5Ru6", "space_group": "Cmmm", "property": "Bader charges", "method": {"name": "r²SCAN, with Bader's analysis of the density", "program": "our DFT code", "known_error": "In our tests on over 100 crystals, our DFT code's and VASP's mean charges of an element differed by 0.01 e in the median, and by about 0.3 e at most, in perchlorates, where our DFT code's match a calculation with all the electrons."}, "notes": ["Sites are numbered by element in the order of the structure's list, and are given only where an element's atoms differ by 0.05 e or more.", "A Bader charge is not an oxidation state: in a salt it's usually smaller, and in an alloy it also counts how the atoms share the space.", "Our own script averages the atoms' charges, and gives any maximum of the density on a bond between two like atoms of a non-metal or metalloid to those atoms.", "Electrons between the atoms, as in an electride, count as an atom's unless the density has a maximum there.", "The values leave out spin–orbit coupling.", "The remaining notes are on the crystal's structure and ground state.", "r²SCAN can give a metal moments that are too large, or that the real one lacks, and can choose the wrong order."], "values": {"mean_charges_e": {"Ta": 1.24, "V": 1.11, "Ru": -1.13}, "charges_of_unlike_sites_e": {"V1": 1.14, "V2": 1.08, "V3": 1.12}, "mean_basin_volumes_Å3": {"Ta": 12.8, "V": 9.5, "Ru": 17.8}}, "structure": {"cell": {"a": 4.275, "b": 12.812, "c": 6.089}, "sites": [["Ta", "2a", 0, 0, 0], ["V", "2d", 0, 0, 0.5], ["V", "4i", 0, 0.3276, 0], ["V", "4j", 0, 0.3326, 0.5], ["Ru", "4l", 0, 0.5, 0.2585], ["Ru", "8n", 0, 0.1664, 0.2589]], "relaxed_in": "r²SCAN", "starting_structure": "a calculated one from the Alexandria database"}, "ground_state": {"method": "r²SCAN", "program": "our DFT code", "energy_above_hull_meV_per_atom": 49, "magnetic_order": "ferromagnetic"}, "run_times": {"this_property": ["Our DFT code, r²SCAN single point with Bader charges (12 atoms, 540 k-points, spin-polarised): 52 s on 16 vCPUs (Intel Xeon)."]}}